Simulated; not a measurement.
{"formula": "Ca2La2Ru", "space_group": "P4/mmm", "property": "orbital make-up of the electronic states", "method": {"name": "r²SCAN, with Löwdin's projections of the states", "program": "our DFT code", "known_error": "In our tests on 61 crystals, our DFT code and VASP agreed within 0.05 eV on a centre and 1 point on a share nine times in ten, but another choice of orbitals often changes a share by 10 to 60% of itself, and typically moves a centre by 0.1 eV, or by 0.3 for an early metal's d and 0.7 for a metal's p."}, "notes": ["Our DFT code projects the states on free atoms' orbitals, made orthogonal by Löwdin's method, and our own script averages over energy, so counts and shares are approximate.", "A shell's centre is the mean energy of the middle 80% of its filled states, over all its element's atoms, and its marks are the means around their 10% and 90% points. Its count includes its share of the bonds, so a formally empty shell has one too.", "Energies are from the Fermi level, and states are counted down to −12 eV, or −17 for La 5d. A shell may have gaps between its marks, so its centre is a mean and needn't be a level. Weight in a distant band can pull a mark far out, and the centre too.", "Densities of states are of both spins, and are converged to about 5%, except beside narrow peaks and in dips. Those at the Fermi level are averaged over about 0.1 eV, so beside a steep edge they take in its tail.", "The rest of the states lies in shells that aren't named, such as most elements' outer s, or in no orbital, as between the atoms. Most metals' empty p shells aren't projected on, so their neighbours' counts and shares take in part of that weight.", "The empty d shell of Ca is projected on for the shares, and not for the counts.", "The d shells of Ca and La are wide enough to take in part of the neighbours' states, so their weight in the filled states and at the Fermi level can be too high.", "The f shell of La is empty in the free atom, so its count is mixed in from other states, and its weight in the filled states and at the Fermi level depends much on the projection."], "structure": {"cell": {"a": 5.454, "c": 5.995}, "sites": [["Ca", "1a", 0, 0, 0], ["Ca", "1c", 0.5, 0.5, 0], ["La", "2e", 0, 0.5, 0.5], ["Ru", "1b", 0, 0, 0.5]], "relaxed_in": "r²SCAN", "starting_structure": "a calculated one from the Alexandria database"}, "values": {"filled_shells": {"La 5d": {"electrons_per_atom": 2.4, "centre_eV": -1.51, "lower_mark_eV": -2.7, "upper_mark_eV": -0.2}, "La 4f": {"electrons_per_atom": 0.2, "centre_eV": -1.52, "lower_mark_eV": -2.5, "upper_mark_eV": -0.3}, "Ru 4d": {"electrons_per_atom": 7.6, "centre_eV": -2.12, "lower_mark_eV": -2.7, "upper_mark_eV": -1.1}}, "states_at_the_fermi_level_per_eV_per_atom": 0.74, "mean_states_per_eV_per_atom_in_ranges_from_the_fermi_level": {"−1.5 to 0 eV": 0.86, "−0.3 to 0 eV": 0.84, "0 to 0.3 eV": 0.93, "0 to 1.5 eV": 1.2}, "shares_at_the_fermi_level_percent": {"La 5d": 50, "Ca 3d": 21, "Ru 4d": 5, "La 4f": 4, "the rest": 20}, "states_at_the_fermi_level_per_eV_per_atom_of_its_element": {"Ca 3d": 0.39, "La 5d": 0.93, "La 4f": 0.067, "Ru 4d": 0.2}}, "ground_state": {"method": "r²SCAN", "program": "our DFT code", "energy_above_hull_meV_per_atom": 49, "magnetic_order": "none"}, "notes_on_the_results": {"notes": ["Within 1.5 eV of the Fermi level the density of states, per eV and atom and averaged over about 0.1 eV, is highest (2.10) at the upper end of that range. Within 1.5 eV of the Fermi level it is lowest (0.58) at −1.20 eV."]}, "run_times": {"this_property": ["Our DFT code, r²SCAN single point with density of states, 2 runs (5 atoms, 294 k-points, 1,584-point k-mesh for the density of states): 30 to 32 s each on 4 vCPUs (AMD EPYC).", "Of these, the runs added for the analysis of the shells (methods run: r²SCAN) used 2.1 vCPU-minutes.", "Of these, the runs added for the analysis of the Fermi level (methods run: r²SCAN) used 2.0 vCPU-minutes.", "A calculation may also rest on runs that weren't added for it."]}}